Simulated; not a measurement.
{"formula": "PuRh3", "space_group": "Pm-3m", "property": "Bader charges", "method": {"name": "r²SCAN, with Bader's analysis of the density", "program": "our DFT code", "known_error": "In our tests on over 100 crystals, our DFT code's and VASP's mean charges of an element differed by 0.01 e in the median, and by about 0.3 e at most, in perchlorates, where our DFT code's match a calculation with all the electrons."}, "notes": ["A Bader charge is not an oxidation state: in a salt it's usually smaller, and in an alloy it also counts how the atoms share the space.", "Our own script averages the atoms' charges, and gives any maximum of the density on a bond between two like atoms of a non-metal or metalloid to those atoms.", "Electrons between the atoms, as in an electride, count as an atom's unless the density has a maximum there.", "The values leave out spin–orbit coupling.", "The remaining notes are on the crystal's structure and ground state.", "A partly filled 5f shell has several states in r²SCAN, and a calculation can end in one that is up to 0.1 eV per atom above the lowest, with another gap and another ranking of the magnetic orders. In our tests, r²SCAN's volumes for metals with moments on plutonium ran from 6% too small to 10% too large.", "The ground state's moments on plutonium are the spins alone, without the orbital moments that spin–orbit coupling brings. The real moments on plutonium, and their order, may be quite different, and in many such metals they vanish.", "DFT can miss strong correlation in the 5f bands of plutonium, so the real states at the Fermi level may be quite different.", "r²SCAN can give a metal moments that are too large, or that the real one lacks, and can choose the wrong order."], "structure": {"cell": {"a": 4.018}, "sites": [["Pu", "1a", 0, 0, 0], ["Rh", "3c", 0, 0.5, 0.5]], "relaxed_in": "r²SCAN", "starting_structure": "a measured one from the Crystallography Open Database"}, "values": {"mean_charges_e": {"Pu": 1.33, "Rh": -0.44}, "mean_basin_volumes_Å3": {"Pu": 16.4, "Rh": 16.2}}, "ground_state": {"method": "r²SCAN", "program": "our DFT code", "energy_above_hull_meV_per_atom": 0, "magnetic_order": "antiferromagnetic"}, "run_times": {"this_property": ["Our DFT code, r²SCAN single point with Bader charges (8 atoms, 1,728 k-points, spin-polarised): 73 s on 16 vCPUs (AMD EPYC)."]}}